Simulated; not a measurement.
{"series": "Capture at the levels of B_C–Si_C in 4H-SiC", "what_changes": "the charge", "about": "These values are gathered from the members' own records, and the series may have further members that aren't given here. A pair of members is compared in the methods that have both. The methods disagree on it if two put it in opposite orders, each by more than any stated margin, and it's otherwise too close to tell if one is within that margin. Signs are counted likewise. A percentage is null where the mean size is within the margin. Agreement between methods doesn't show that they're right.", "quantities": [{"quantity": "the level above the valence band, in eV", "methods_and_checks": ["DFT, in supercells of 120 to 224 sites, with the screened hybrid HSE06, r²SCAN with 1/ε∞ of exact exchange (DD-r²SCAN), the middle-range hybrid HISS and plain r²SCAN. Each has its own band edges and its own curves, along the line between the two charges' minima. A small v is a vacancy. HSE06's levels passed their lab check, missing 55 measured ones, mostly in Si, Ge and GaN, by 0.13 eV on average (10% of the gap), while HISS's and r²SCAN's failed it. HSE06's differences within a host missed by 0.14 eV, nearly their own mean size, its only three in oxides were about 0.4 eV too shallow, and no gate oxide or silicon nitride was checked."], "members": [{"member": "(+1/0)", "note": "It lies on the quasi-cubic site of C and the quasi-cubic site of C. Its own record has further notes.", "HSE06": 1.01, "DD-r²SCAN": 1.05, "HISS": 1.2, "r²SCAN": 0.6}, {"member": "(0/-1)", "note": "It lies on the quasi-cubic site of C and the quasi-cubic site of C.", "HSE06": 1.36, "DD-r²SCAN": 1.5, "HISS": 1.59, "r²SCAN": 1.04}], "agreement": {"margin": 0.03, "all methods": {"on_each_member's_sign": {"agree": 2, "disagree": 0}, "on_each_pair's_order": {"disagree": 0}}, "DD-r²SCAN against HSE06": {"on_each_member's_sign": {"agree": 2, "disagree": 0}, "on_each_pair's_order": {"disagree": 0}, "mean_difference": 0.09, "mean_absolute_difference_as_percent_of_the_mean_size": 7.6, "mean_absolute_difference_in_changes_between_members_as_percent_of_their_mean_size": 28.6}, "HISS against HSE06": {"on_each_member's_sign": {"agree": 2, "disagree": 0}, "on_each_pair's_order": {"disagree": 0}, "mean_difference": 0.21, "mean_absolute_difference_as_percent_of_the_mean_size": 17.7, "mean_absolute_difference_in_changes_between_members_as_percent_of_their_mean_size": 11.4}, "r²SCAN against HSE06": {"on_each_member's_sign": {"agree": 2, "disagree": 0}, "on_each_pair's_order": {"disagree": 0}, "mean_difference": -0.365, "mean_absolute_difference_as_percent_of_the_mean_size": 30.8, "mean_absolute_difference_in_changes_between_members_as_percent_of_their_mean_size": 25.7}}}, {"quantity": "the mean of the two charges' relaxation energies, in eV", "methods_and_checks": ["DFT, in supercells of 120 to 224 sites, with the screened hybrid HSE06, r²SCAN with 1/ε∞ of exact exchange (DD-r²SCAN), the middle-range hybrid HISS and plain r²SCAN. Each has its own band edges and its own curves, along the line between the two charges' minima. A small v is a vacancy. These missed their lab check: 20 in HSE06, mostly in GaN, were too large by 0.17 eV on average (53% of their mean), as an offset and not a factor, though changes within a host were good to 28%."], "members": [{"member": "(+1/0)", "note": "It lies on the quasi-cubic site of C and the quasi-cubic site of C. Its own record has further notes.", "HSE06": 0.64, "DD-r²SCAN": 0.62, "HISS": 0.73, "r²SCAN": 0.5}, {"member": "(0/-1)", "note": "It lies on the quasi-cubic site of C and the quasi-cubic site of C.", "HSE06": 0.42, "DD-r²SCAN": 0.43, "HISS": 0.47, "r²SCAN": 0.37}], "agreement": {"margin": 0.03, "all methods": {"on_each_member's_sign": {"agree": 2, "disagree": 0}, "on_each_pair's_order": {"disagree": 0}}, "DD-r²SCAN against HSE06": {"on_each_member's_sign": {"agree": 2, "disagree": 0}, "on_each_pair's_order": {"disagree": 0}, "mean_difference": -0.005, "mean_absolute_difference_as_percent_of_the_mean_size": 2.8, "mean_absolute_difference_in_changes_between_members_as_percent_of_their_mean_size": 13.6}, "HISS against HSE06": {"on_each_member's_sign": {"agree": 2, "disagree": 0}, "on_each_pair's_order": {"disagree": 0}, "mean_difference": 0.07, "mean_absolute_difference_as_percent_of_the_mean_size": 13.2, "mean_absolute_difference_in_changes_between_members_as_percent_of_their_mean_size": 18.2}, "r²SCAN against HSE06": {"on_each_member's_sign": {"agree": 2, "disagree": 0}, "on_each_pair's_order": {"disagree": 0}, "mean_difference": -0.095, "mean_absolute_difference_as_percent_of_the_mean_size": 17.9, "mean_absolute_difference_in_changes_between_members_as_percent_of_their_mean_size": 40.9}}}, {"quantity": "the classical barrier to capturing an electron, in eV, where the level is in the gap and the curves give one under 2.5", "methods_and_checks": ["DFT, in supercells of 120 to 224 sites, with the screened hybrid HSE06, r²SCAN with 1/ε∞ of exact exchange (DD-r²SCAN), the middle-range hybrid HISS and plain r²SCAN. Each has its own band edges and its own curves, along the line between the two charges' minima. A small v is a vacancy. These missed their lab check: half of 16 in HSE06 were 0.12 to 2.3 eV where the measured activation energy is under 0.09, so a high one doesn't show that the real capture is slow."], "members": [{"member": "(+1/0)", "note": "It lies on the quasi-cubic site of C and the quasi-cubic site of C. Its own record has further notes. HSE06's is not found, as the level stops moving. DD-r²SCAN's and r²SCAN's rest on an extended curve."}, {"member": "(0/-1)", "note": "It lies on the quasi-cubic site of C and the quasi-cubic site of C."}]}, {"quantity": "the classical barrier to capturing a hole, in eV, where the level is in the gap and the curves give one under 2.5", "methods_and_checks": ["DFT, in supercells of 120 to 224 sites, with the screened hybrid HSE06, r²SCAN with 1/ε∞ of exact exchange (DD-r²SCAN), the middle-range hybrid HISS and plain r²SCAN. Each has its own band edges and its own curves, along the line between the two charges' minima. A small v is a vacancy. These missed their lab check: half of 16 in HSE06 were 0.12 to 2.3 eV where the measured activation energy is under 0.09, so a high one doesn't show that the real capture is slow."], "members": [{"member": "(+1/0)", "note": "It lies on the quasi-cubic site of C and the quasi-cubic site of C. Its own record has further notes.", "r²SCAN": 0.04}, {"member": "(0/-1)", "note": "It lies on the quasi-cubic site of C and the quasi-cubic site of C. HSE06's, DD-r²SCAN's, HISS's and r²SCAN's rest on an extended curve."}]}]}